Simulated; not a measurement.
{"formula": "Sc2Pt3Si5", "space_group": "Ibam", "property": "electric field gradients and quadrupole couplings", "method": {"name": "r²SCAN", "program": "dft", "known_error": "These runs use's own PAW data, which differ from the ground state's."}, "notes": ["The gradients are for atoms at rest. Vzz is the tensor's principal value of largest size. A coupling is the size of eQVzz/h, for the isotope's tabulated quadrupole moment Q (Stone, IAEA, INDC(NDS)-0833, 2021). A site's number counts its element's sites in the structure's order.", "Spin–orbit coupling is left out, which can move the gradients at and beside Pt. In our tests it moved some heavy elements' by next to nothing, and Bi's in Bi₂Se₃ by over half."], "caution": "Some of these results are doubtful; see the notes after them.", "structure": {"cell": {"a": 9.988, "b": 10.94, "c": 5.929}, "sites": [["Sc", "8j", 0.2234, 0.3688, 0], ["Pt", "4a", 0, 0, 0.25], ["Pt", "8j", 0.118, 0.6373, 0], ["Si", "4b", 0.5, 0, 0.25], ["Si", "8g", 0, 0.2299, 0.25], ["Si", "8j", 0.1522, 0.1119, 0]], "relaxed_in": "r²SCAN", "starting_structure": "a guess, made by putting other elements into a known structure and scaling its cell"}, "values": {"sites": {"Sc": {"Vzz_1e21_V_per_m2": -3.11, "asymmetry": 0.29, "isotope": "45Sc", "quadrupole_coupling_size_MHz": 16.5, "highest_NQR_line_MHz": 3.52}, "Pt1": {"Vzz_1e21_V_per_m2": 6.1, "asymmetry": 0.45, "Vzz_axis": "along c"}, "Pt2": {"Vzz_1e21_V_per_m2": -4.13, "asymmetry": 0.38, "Vzz_axis": "at 50° to its shortest bond (to Si)"}, "Si1": {"Vzz_1e21_V_per_m2": -1.33, "asymmetry": 0.6}, "Si2": {"Vzz_1e21_V_per_m2": 2.41, "asymmetry": 0.93}, "Si3": {"Vzz_1e21_V_per_m2": 3.59, "asymmetry": 0.47}}}, "ground_state": {"method": "r²SCAN", "program": "dft", "energy_above_hull_meV_per_atom": 36, "magnetic_order": "none"}, "notes_on_the_results": {"notes": ["By Löwdin's projections in the DFT code, Pt1's d orbitals hold 8.99 electrons, and dxy + dx²−y² − (dxz + dyz)/2 − dz² is −0.11, with z along the axis of Vzz; Pt2's d orbitals hold 8.93 electrons, and dxy + dx²−y² − (dxz + dyz)/2 − dz² is +0.02, with z along the axis of Vzz. These counts move charge from anions to cations, so they compare only between sites with like neighbours, and to about 0.03 electron. A positive imbalance makes Vzz more positive, but uneven p orbitals, which aren't counted, often outweigh it.", "The gradient at Pt1 and Pt2 is what is left of large parts that cancel.", "At Sc, Si1, Si2 and Si3, a coarser mesh of k-points may change the gradient by up to a quarter, or by 0.04 × 10²¹ V/m² where it is small.", "We haven't compared a gradient at Pt1 and Pt2 with measurement, so the known error doesn't cover it.", "Where the asymmetry is near 1, Vzz's sign and axis say little."]}, "run_times": {"this_property": ["r²SCAN single point with electric field gradients (20 atoms, 576 k-points): 84 s on 4 vCPUs (Intel Xeon).", "r²SCAN single point with electric field gradients on a coarser k-mesh as a check (20 atoms, 288 k-points): 52 s on 4 vCPUs (Intel Xeon).", "r²SCAN single point (20 atoms, 288 k-points): 12 s on 16 vCPUs (AMD EPYC).", "Together these used 12 vCPU-minutes."]}}